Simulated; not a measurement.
{"formula": "CaCuBi", "space_group": "P6_3/mmc", "property": "optical response and colour of a metal", "method": {"name": "r²SCAN+rVV10", "program": "dft", "known_error": "In our tests on 21 metals, its reflectance near 633 nm missed the measured one by 4 percentage points in the median, but by 19 to 28 in copper, TiN and AuAl₂, and in an earlier test by 38 in VN."}, "notes": ["The spectrum is that of independent particles, without local fields or spin–orbit coupling. The free electrons' damping isn't calculated, but taken as 0.1 eV. The transitions between bands are smeared by 0.1 eV, and their lifetimes, which would smooth peaks and dips, are left out.", "A reflectance is a flat surface's at normal incidence, and the colour is that of its mirror reflection in daylight. They and ε are means over polarisations. The film is free-standing and has that mean ε, and the sunlight is AM1.5G. The sphere is far smaller than the wavelength, and a value for a range is a mean over photon energy.", "r²SCAN+rVV10 puts the filled d bands of Cu too high, so any transitions from them begin too low, in a true metal by some tenths of an eV."], "caution": "Some of these results are doubtful; see the notes after them.", "structure": {"cell": {"a": 4.537, "c": 8.201}, "sites": [["Ca", "2a", 0, 0, 0], ["Cu", "2c", "1/3", "2/3", 0.25], ["Bi", "2d", "1/3", "2/3", 0.75]], "relaxed_in": "r²SCAN+rVV10", "starting_structure": "a calculated one from the Materials Project"}, "values": {"unscreened_plasma_energy_of_free_electrons_eV": null, "polarisation_of_plasmon_and_onset": "none, as they are those of the mean ε", "lowest_plasmon_eV": null, "interband_onset_eV": null, "reflectance_percent": {"450 nm": 54, "550 nm": 59, "633 nm": 55, "650 nm": 55}, "permittivity_at_633_nm": {"ε1": 18, "ε2": 29}, "interband_ε2": {"0.5 eV": 1.5, "0.75 eV": 2.4, "1 eV": 4.1, "1.25 eV": 6.2, "1.5 eV": 6.8, "2 eV": 28, "3 eV": 12, "5 eV": 6.3}, "colour_CIELAB": {"L*": 81, "a*": -4, "b*": 3, "C*": 5}, "sunlight_absorbed_by_an_opaque_piece_percent": 51, "daylight_through_a_10_nm_film_percent": 15, "width_of_hyperbolic_range_eV": 0.0, "absorption_of_a_small_sphere_in_water_um2_per_um3": {"400 to 700 nm": 13, "700 to 1350 nm": 1.2}, "mean_interband_ε2_from_800_to_2500_nm": 4.3}, "ground_state": {"method": "r²SCAN+rVV10", "program": "dft", "energy_above_hull_meV_per_atom": 53, "magnetic_order": "none"}, "notes_on_the_results": {"notes": ["In this method it is a semimetal, whose few free carriers depend on how the Fermi level is smeared. Their plasma energy comes out about 0.8 eV (0.9 across c and 0.4 along c), which is too rough to count as a value, and the plasmon gets none either.", "Up to 8 eV, the mean ε₂ of the transitions between bands has local peaks of 30 at 2.2 eV and 12 at 3.8 eV. It is already over 1 at 0.3 eV, the lowest energy that is looked at, so no onset is given.", "At 633 nm, depending on the polarisation, it reflects 52% across c and 62% along c, a contrast of 9 points by the unrounded values.", "Between 0.5 and 5 eV, a small sphere of it in water absorbs with its most prominent peak at 3.32 eV, where its cross-section for each volume is 36 μm² per μm³ and ε is −1.0 + 6.8i for the polarisation that absorbs most. By 5 eV that cross-section has risen further, to 64. The sphere's plasmon needs ε₁ near −3.5 and a small ε₂.", "From 4.70 eV to 5.99 eV, ε₁ is negative for one polarisation and positive for another, and that is the widest of several such stretches. But to count as hyperbolic it has to be larger in size than ε₂ in both, and no such range is 0.05 eV wide. Within that stretch it comes nearest at 5.86 eV, where ε is −3.2 + 6.1i across c and 5.1 + 9.2i along c.", "The remaining notes are on the crystal's structure and ground state.", "The ground state's bands, in r²SCAN+rVV10, touch or overlap only slightly, and that functional can close a real gap.", "Spin–orbit coupling takes the ground state's density of states at the Fermi level from 0.03 to 0.06 per eV per atom."]}, "run_times": {"this_property": ["r²SCAN+rVV10 single point with independent-particle optics (6 atoms, 600 k-points, 52 empty bands): 12 min on 4 vCPUs (AMD EPYC)."]}}